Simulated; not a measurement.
{"formula": "Rb4NpPu3O8", "space_group": "R-3m", "property": "magnetic ground state among collinear orders", "method": {"name": "r²SCAN", "program": "dft", "known_error": "On compounds of Ce, Yb and the actinides in our tests, it told rightly whether a magnet has a net moment or is an antiferromagnet in 29 of 41, and gave moments to 30 of 43 that have no magnetic order."}, "notes": ["The moments are spins alone, and a site's is that within a sphere whose radius is about 0.4 of its atom's shortest bond.", "A label such as O1 counts that element's sites, in the structure's order.", "The values with spin–orbit coupling rest on a further run, with no atom moved and the spins started along c. All the others leave it out. A small change in an actinide's spin doesn't show that the coupling matters little.", "A partly filled 5f shell has several states in r²SCAN, and a calculation can end in one that is up to 0.1 eV per atom above the lowest, with another gap and another ranking of the magnetic orders.", "The moments on neptunium and plutonium are the spins alone, without the orbital moment, which opposes the spin and is usually as large or larger. The real moments on neptunium and plutonium, and their order, may be quite different, or they may vanish. With five 5f electrons plutonium's real moment is about 1 μB at most, and with six it is zero, so a larger spin here doesn't mean a larger real moment.", "The fillings of the 5f orbitals in these states weren't compared, so some of the difference between them may not be a coupling of the spins.", "r²SCAN puts the filled 5f levels of neptunium and plutonium too high and the empty ones too low, so the real gap may be much wider than r²SCAN's, as it was by 1.5 to 2 eV in our tests of three dioxides.", "With spin–orbit coupling a gap in r²SCAN is usually too narrow, so it needn't be nearer the real one than the gap without."], "caution": "Some of these results are doubtful; see the notes after them.", "structure": {"cell": {"a": 7.248, "c": 19.542}, "sites": [["Rb", "3a", 0, 0, 0], ["Rb", "9e", 0.5, 0, 0], ["Np", "3b", 0, 0, 0.5], ["Pu", "9d", 0.5, 0, 0.5], ["O", "6c", 0, 0, 0.2257], ["O", "18h", 0.1667, 0.8333, 0.5601]], "relaxed_in": "r²SCAN", "starting_structure": "a calculated one from the Alexandria database"}, "values": {"magnetic_order": "antiferromagnetic", "kind_of_order_is_decided_in_this_method": true, "net_moment_μB_per_formula_unit": 0.0, "site_moments_μB": {"Np": [3.33, -3.33], "Pu": [4.39, -4.39], "O1": [0.06, -0.06]}, "with_spin_orbit": {"sizes_of_spin_moments_μB": {"Np": 3.17, "Pu": 4.22}}, "without_it_on_the_same_k_points": {"sizes_of_spin_moments_μB": {"Np": 3.33, "Pu": 4.39}}, "list_of_orders": [{"order": "spins opposed in 1/3 of the Np–Pu pairs at 3.61 Å and 1/3 at 6.83 Å", "energy_meV_per_magnetic_atom": -24}, {"order": "spins opposed in 1/3 of the Np–Pu pairs at 3.61 Å and 2/3 at 6.83 Å", "energy_meV_per_magnetic_atom": -4.8}, {"order": "the ground state's order (spins opposed in all of the Np–Pu pairs at 3.61 Å and none at 6.83 Å)", "energy_meV_per_magnetic_atom": -0.9}, {"order": "Np opposed to Pu (spins opposed in all of the Np–Pu pairs at 3.61 Å and all at 6.83 Å)", "energy_meV_per_magnetic_atom": -0.6}, {"order": "parallel spins", "energy_meV_per_magnetic_atom": 0}]}, "ground_state": {"method": "r²SCAN", "program": "dft", "energy_above_hull_meV_per_atom": 42}, "notes_on_the_results": {"notes": ["By their coarse meshes of k-points, the list's energies can be several meV off.", "Spins are opposed in all of the Np–Pu pairs at 3.62 Å and in none of the Pu–Pu pairs at 3.62 Å.", "This is the lowest state found from eight collinear starts. The list's distances and energies, per Np or Pu atom, are from rougher runs with fewer k-points, on the structure relaxed from parallel spins. With the two compared states relaxed and with the full k-points, this state lies 41 meV per Np or Pu atom below parallel spins. The order that is lowest in the list ends 6.3 meV per Np or Pu atom above this one. The list leaves out further states, from +2.0 up. In the list, the states at −0.6 and 0 are metals.", "This order ends lower than in the list, after a relaxation that shifts atoms by up to 0.07 Å.", "The ground state's band edges weren't searched for again with spin–orbit coupling, so its gap with that may be too wide."]}}